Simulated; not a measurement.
{"formula": "Ac2Cu2O5", "space_group": "C2/m", "property": "magnetic ground state among collinear orders", "method": {"name": "r²SCAN+U (U = 3 eV on Cu)", "program": "dft", "known_error": "It can choose the wrong order, or give one to a crystal that really has none, and on three antiferromagnets of divalent Cu in our tests, r²SCAN with a U made the strongest coupling 1.3 to 1.9 times the measured one."}, "notes": ["The moments are spins alone, and a site's is that within a sphere whose radius is about 0.4 of its atom's shortest bond.", "A label such as O2 counts that element's sites, in the structure's order.", "The values with spin–orbit coupling rest on a further run, with no atom moved and the spins started along c. All the others leave it out.", "In our tests on ten oxides and oxychlorides of divalent Cu, the gap in r²SCAN with a U missed measured ones by 0.4 eV on average, and was from 1.0 too narrow to 0.4 too wide."], "caution": "Some of these results are doubtful; see the notes after them.", "structure": {"cell": {"a": 13.382, "b": 4.142, "c": 5.237, "beta": 107.88}, "sites": [["Cu", "4i", 0.0923, 0, 0.7843], ["Ac", "4i", 0.3802, 0, 0.6887], ["O", "2a", 0, 0, 0], ["O", "4i", 0.1813, 0, 0.5711], ["O", "4i", 0.4149, 0, 0.2183]], "relaxed_in": "r²SCAN+U (U = 3 eV on Cu)", "starting_structure": "a calculated one from the Alexandria database"}, "values": {"magnetic_order": "antiferromagnetic", "kind_of_order_is_decided_in_this_method": true, "net_moment_μB_per_formula_unit": 0.0, "site_moments_μB": {"Cu": [0.54, -0.54], "O2": [0.06, -0.06]}, "with_spin_orbit": {"sizes_of_spin_moments_μB": {"Cu": 0.54}}, "without_it_on_the_same_k_points": {"sizes_of_spin_moments_μB": {"Cu": 0.54}}, "list_of_orders": [{"order": "the ground state's order (spins opposed in all of the Cu–Cu pairs at 3.22 Å, all at 3.82 Å, all at 4.15 Å and half at 4.64 Å)", "energy_meV_per_magnetic_atom": -134}, {"order": "spins opposed in none of the Cu–Cu pairs at 3.22 Å, all at 3.82 Å, all at 4.15 Å and half at 4.64 Å", "energy_meV_per_magnetic_atom": -133}, {"order": "spins opposed in all of the Cu–Cu pairs at 3.22 Å, none at 3.82 Å, all at 4.15 Å and half at 4.64 Å", "energy_meV_per_magnetic_atom": -112}, {"order": "spins opposed in none of the Cu–Cu pairs at 3.22 Å, none at 3.82 Å, all at 4.15 Å and half at 4.64 Å", "energy_meV_per_magnetic_atom": -111}, {"order": "parallel spins (0.4 μB on Cu)", "energy_meV_per_magnetic_atom": 0}]}, "ground_state": {"method": "r²SCAN+U", "program": "dft", "energy_above_hull_meV_per_atom": 44}, "notes_on_the_results": {"notes": ["By their coarse meshes of k-points, the list's energies can be several meV off.", "Spins are opposed in all of the Cu–Cu pairs at 3.23 Å and in all at 3.82 Å. The pairs that O bridges at over 140° are Cu–O–Cu at 3.82 Å (180°) and 4.14 Å (175°), all opposed.", "This is the lowest state found from 14 collinear starts. The list's distances and energies, per Cu, are from rougher runs with fewer k-points, on the structure relaxed from parallel spins. With the two compared states relaxed and with the full k-points, this state lies 135 meV per Cu below parallel spins. The list leaves out further states, from 0.0 up. In the list, the state at 0 is a metal.", "The electrons with a U may settle in several states, and this is the lowest that a search found in this cell."]}}